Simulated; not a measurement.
{"formula": "Sc3Mn2RuGe3", "space_group": "Amm2", "property": "orbital make-up of the electronic states", "method": {"name": "r²SCAN, with Löwdin's projections of the states", "program": "our DFT code", "known_error": "In our tests on 61 crystals, our DFT code and VASP agreed within 0.05 eV on a centre and 1 point on a share nine times in ten, but another choice of orbitals often changes a share by 10 to 60% of itself, and typically moves a centre by 0.1 eV, or by 0.3 for an early metal's d and 0.7 for a metal's p."}, "notes": ["Our DFT code projects the states on free atoms' orbitals, made orthogonal by Löwdin's method, and our own script averages over energy, so counts and shares are approximate.", "A shell's centre is the mean energy of the middle 80% of its filled states, over all its element's atoms, and its marks are the means around their 10% and 90% points. Its count includes its share of the bonds, so a formally empty shell has one too.", "Energies are from the Fermi level, and states are counted down to −12 eV, or −17 for Sc 3d, Ge 4s and Ge 4p. A shell may have gaps between its marks, so its centre is a mean and needn't be a level. Weight in a distant band can pull a mark far out, and the centre too.", "Densities of states are of both spins, and are converged to about 5%, except beside narrow peaks and in dips. Those at the Fermi level are averaged over about 0.1 eV, so beside a steep edge they take in its tail.", "The rest of the states lies in shells that aren't named, such as most elements' outer s, or in no orbital, as between the atoms. Most metals' empty p shells aren't projected on, so their neighbours' counts and shares take in part of that weight.", "The d shell of Sc is wide enough to take in part of the neighbours' states, so its weight in the filled states and at the Fermi level can be too high.", "The remaining notes are on the crystal's structure and ground state.", "r²SCAN can give a metal moments that are too large, or that the real one lacks, and can choose the wrong order."], "values": {"filled_shells": {"Sc 3d": {"electrons_per_atom": 1.9, "centre_eV": -2.11, "lower_mark_eV": -6.1, "upper_mark_eV": -0.5}, "Mn 3d": {"electrons_per_atom": 5.6, "centre_eV": -3.21, "lower_mark_eV": -4.5, "upper_mark_eV": -1.3}, "Ru 4d": {"electrons_per_atom": 7.5, "centre_eV": -2.26, "lower_mark_eV": -4.5, "upper_mark_eV": -0.8}, "Ge 4s": {"electrons_per_atom": 1.4, "centre_eV": -9.28, "lower_mark_eV": -10.2, "upper_mark_eV": -6.1}, "Ge 4p": {"electrons_per_atom": 3.4, "centre_eV": -3.09, "lower_mark_eV": -5.1, "upper_mark_eV": -1.1}}, "states_at_the_fermi_level_per_eV_per_atom": 0.54, "mean_states_per_eV_per_atom_in_ranges_from_the_fermi_level": {"−1.5 to 0 eV": 0.64, "−0.3 to 0 eV": 0.39, "0 to 0.3 eV": 0.59, "0 to 1.5 eV": 0.74}, "shares_at_the_fermi_level_percent": {"Sc 3d": 37, "Mn 3d": 31, "Ru 4d": 13, "Ge 4p": 9, "Ge 4s": 1, "the rest": 9}, "states_at_the_fermi_level_per_eV_per_atom_of_its_element": {"Sc 3d": 0.61, "Mn 3d": 0.76, "Ru 4d": 0.63, "Ge 4s": 0.012, "Ge 4p": 0.15}}, "structure": {"cell": {"a": 3.968, "b": 11.635, "c": 6.633}, "sites": [["Sc", "2a", 0, 0, 0], ["Sc", "4d", 0, 0.2039, 0.355], ["Mn", "4e", 0.5, 0.1199, 0.6823], ["Ru", "2b", 0.5, 0, 0.3286], ["Ge", "2a", 0, 0, 0.5652], ["Ge", "4e", 0.5, 0.1659, 0.065]], "relaxed_in": "r²SCAN", "starting_structure": "a calculated one from the Open Quantum Materials Database"}, "ground_state": {"method": "r²SCAN", "program": "our DFT code", "energy_above_hull_meV_per_atom": 0, "magnetic_order": "antiferromagnetic"}, "notes_on_the_results": {"notes": ["Within 1.5 eV of the Fermi level the density of states, per eV and atom and averaged over about 0.1 eV, is highest (1.12) at the upper end of that range. Within 1.5 eV of the Fermi level it is lowest (0.23) at −0.40 eV."]}, "run_times": {"this_property": ["Our DFT code, r²SCAN single point with density of states (18 atoms, 162 k-points, 1,020-point k-mesh for the density of states, spin-polarised): 2.1 min on 16 vCPUs (AMD EPYC)."]}}